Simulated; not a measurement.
{"material": "Cu(001) on Mg-ended MgB₂(0001) (aluminium diboride structure)", "family": "metal films on borides", "design": {"metal": "Cu(001)", "substrate": "MgB2(0001):Mg"}, "interface": "Cu(001) on Mg-ended MgB₂(0001) (aluminium diboride structure)", "metal_structure": "fcc", "model": "A clean film on a clean face, at 0 K. It is strained to a common cell with at least six of its atoms to a layer, and never to a smaller one or a multiple of that, even where the two lattices match, so it usually meets the face at many different sites. The work of adhesion is the work to part them, or twice the metal's surface energy if that is less. The contact angle follows from it by the Young–Dupré equation.", "method": "r²SCAN+rVV10 with PAW at 450 eV, in the DFT code. The learned potential PET-MAD searched for the face's reconstruction and the film's placing, and DFT relaxed the lowest that it found, with the ceramic's lower half held and the film's outer layers rigid. There is no dipole correction. Each material's crystal and surface energy, and an insulator's band edges, were calculated once beforehand, and aren't among this design's timed runs.", "check_against_measurements": {"summary": "The work of adhesion was compared with published wetting, mostly read at second hand (Samsonov 1973, Passerone 2006 and 2007, and others). Nearly all is of liquid drops, whose works were divided by 0.78, the median ratio of the liquids' measured tensions to the calculated surface energies. On 18 pairs, changes were 1.21 J/m² off, against 1.36 for predicting none. All 18 were calculated to wet fully, though 13 were measured at over 90°, perhaps on oxidised faces. Each value is then twice the metal's surface energy, whatever the substrate. With one disputed pair, Cu on TiB₂, the method is no better than predicting no change. The height is unchecked. Those pairs are all on TiB₂, ZrB₂ and HfB₂, so the other borides are unchecked, as are films of Sb, Bi and compounds.", "properties": {"work of adhesion": {"bar": "missed, with an error in a change of 1.21 J/m² where at most 0.45 was allowed, and 55% of signs right where 80% were needed", "least_change_taken_as_resolved": "1.3 J/m²"}}}, "known_limit": "The work to part is the strained film's, while the metal's surface energy is the unstrained one. The contact angle, the cap on the work of adhesion and any interface energy therefore mix the two, and may be biased where the strain changes the film's area by over 5%, as it does in this cell. The size of that bias wasn't calculated.", "warnings": ["This face's ending names its highest atoms, or an ionic crystal's highest cation, which needn't make up its whole outer plane."], "work_of_adhesion_J_per_m2": 2.9, "work_to_part_J_per_m2": 2.9, "work_to_part_before_sides_relax_J_per_m2": 2.94, "work_to_part_by_PET_MAD_J_per_m2": 2.53, "given_back_as_sides_relax_J_per_m2": {"film": 0.03, "ceramic": 0.01}, "contact_angle_degrees": 64, "metal_surface_energy_J_per_m2": 2.02, "ceramic_surface_energy_mean_of_both_faces_J_per_m2": 2.31, "first_layer_above_highest_ceramic_atom_angstrom": 2.14, "first_layer_to_nearest_ceramic_atom": {"Cu–Mg": {"least_angstrom": 2.6, "mean_angstrom": 2.62, "film_atoms": 6, "film_atoms_near_the_least": 6, "near_means_within_angstrom": 0.35}, "Cu–B": {"least_angstrom": 3.86, "mean_angstrom": 3.89, "film_atoms": 6, "film_atoms_near_the_least": 6, "near_means_within_angstrom": 0.35}}, "in_the_top_angstrom_of_a_cell_of_the_bare_face": "1 Mg", "area_angstrom2": 40.7, "film_principal_strains": [0.0551, 0.0152], "angle_as_laid_between_film_shortest_in_plane_bond_and_face_shortest_repeat_degrees": 0.0, "k_mesh": [5, 3, 1], "crystals": ["MgB₂ is indexed in P6/mmm, with a = 3.067 Å, c = 3.504 Å, as DFT relaxed it. It started from the Crystallography Open Database's entry 1000026, which PET-MAD relaxed first."], "structure_relaxed_by_PET_MAD": {"cell_angstrom": [[4.601, -2.657, 0.0], [1.534, 7.97, 0.0], [0.0, 0.0, 26.997]], "elements": ["Mg", "Mg", "Mg", "Mg", "Mg", "B", "B", "B", "B", "B", "B", "B", "B", "B", "B", "Mg", "Mg", "Mg", "Mg", "Mg", "B", "B", "B", "B", "B", "B", "B", "B", "B", "B", "Mg", "Mg", "Mg", "Mg", "Mg", "B", "B", "B", "B", "B", "B", "B", "B", "B", "B", "Cu", "Cu", "Cu", "Cu", "Cu", "Cu", "Cu", "Cu", "Cu", "Cu", "Cu", "Cu", "Cu", "Cu", "Cu", "Cu", "Cu", "Cu", "Cu", "Cu", "Cu", "Cu", "Cu", "Cu"], "positions_angstrom": [[3.036, 5.264, 14.118], [1.513, 2.624, 14.178], [4.624, 2.702, 14.118], [1.548, 7.998, 14.178], [3.063, -0.002, 14.087], [4.598, 0.887, 12.441], [4.595, 6.194, 12.441], [1.528, 0.885, 12.437], [3.059, 3.536, 12.434], [1.531, 6.203, 12.434], [1.526, 4.422, 12.434], [4.597, -0.887, 12.436], [3.064, 1.774, 12.441], [4.599, 4.432, 12.434], [1.527, -0.889, 12.441], [3.064, 5.315, 10.702], [1.53, 2.657, 10.702], [4.598, 2.658, 10.703], [-0.003, 0.002, 10.703], [3.064, 0.002, 10.704], [4.601, 0.886, 8.992], [3.068, -1.771, 8.992], [1.534, 0.886, 8.992], [3.068, 3.542, 8.992], [1.534, 6.199, 8.992], [1.534, 4.428, 8.992], [4.601, -0.886, 8.992], [3.068, 1.771, 8.992], [4.601, 4.428, 8.992], [1.534, -0.886, 8.992], [3.073, 5.312, 7.206], [1.54, 2.655, 7.206], [4.607, 2.655, 7.206], [0.006, -0.001, 7.206], [3.073, -0.001, 7.206], [4.603, 0.88, 5.5], [4.603, 6.194, 5.5], [1.536, 0.88, 5.5], [3.069, 3.537, 5.5], [1.536, 6.194, 5.5], [1.548, 4.431, 5.5], [4.616, -0.882, 5.5], [3.082, 1.774, 5.5], [4.616, 4.431, 5.5], [1.548, -0.882, 5.5], [6.478, -1.968, 16.287], [7.776, 0.232, 16.299], [9.087, 2.423, 16.297], [8.855, -3.341, 16.283], [5.514, 1.545, 16.296], [6.756, 3.776, 16.299], [4.722, -2.434, 18.016], [6.003, -0.215, 18.016], [7.288, 2.004, 18.002], [7.034, -3.756, 17.978], [8.304, -1.556, 17.977], [9.578, 0.657, 18.001], [6.514, -1.988, 19.716], [7.792, 0.226, 19.716], [9.07, 2.44, 19.716], [8.815, -3.316, 19.716], [5.492, 1.554, 19.716], [6.77, 3.768, 19.716], [4.725, -2.431, 21.497], [6.003, -0.217, 21.497], [7.281, 1.997, 21.497], [7.025, -3.759, 21.497], [8.304, -1.545, 21.497], [9.582, 0.669, 21.497]]}, "structure_relaxed_by_DFT": {"cell_angstrom": [[4.601, -2.657, 0.0], [1.534, 7.97, 0.0], [0.0, 0.0, 26.997]], "elements": ["Mg", "Mg", "Mg", "Mg", "Mg", "B", "B", "B", "B", "B", "B", "B", "B", "B", "B", "Mg", "Mg", "Mg", "Mg", "Mg", "B", "B", "B", "B", "B", "B", "B", "B", "B", "B", "Mg", "Mg", "Mg", "Mg", "Mg", "B", "B", "B", "B", "B", "B", "B", "B", "B", "B", "Cu", "Cu", "Cu", "Cu", "Cu", "Cu", "Cu", "Cu", "Cu", "Cu", "Cu", "Cu", "Cu", "Cu", "Cu", "Cu", "Cu", "Cu", "Cu", "Cu", "Cu", "Cu", "Cu", "Cu"], "positions_angstrom": [[3.042, 5.274, 14.153], [1.516, 2.631, 14.194], [4.625, 2.702, 14.154], [1.549, 8.001, 14.194], [3.066, 0.003, 14.118], [4.606, 0.893, 12.481], [4.604, 6.202, 12.481], [1.539, 0.89, 12.485], [3.071, 3.544, 12.486], [1.54, 6.206, 12.486], [1.527, 4.425, 12.487], [4.596, -0.885, 12.486], [3.064, 1.773, 12.481], [4.597, 4.43, 12.487], [1.529, -0.888, 12.48], [3.068, 5.314, 10.732], [1.534, 2.658, 10.735], [4.602, 2.659, 10.732], [-0.0, 0.001, 10.734], [3.068, 0.001, 10.73], [4.601, 0.886, 8.992], [3.068, -1.771, 8.992], [1.534, 0.886, 8.992], [3.068, 3.542, 8.992], [1.534, 6.199, 8.992], [1.534, 4.428, 8.992], [4.601, -0.886, 8.992], [3.068, 1.771, 8.992], [4.601, 4.428, 8.992], [1.534, -0.886, 8.992], [3.073, 5.312, 7.206], [1.54, 2.655, 7.206], [4.607, 2.655, 7.206], [0.006, -0.001, 7.206], [3.073, -0.001, 7.206], [4.603, 0.88, 5.5], [4.603, 6.194, 5.5], [1.536, 0.88, 5.5], [3.069, 3.537, 5.5], [1.536, 6.194, 5.5], [1.548, 4.431, 5.5], [4.616, -0.882, 5.5], [3.082, 1.774, 5.5], [4.616, 4.431, 5.5], [1.548, -0.882, 5.5], [6.471, -1.966, 16.327], [7.772, 0.239, 16.337], [9.092, 2.42, 16.337], [8.858, -3.344, 16.327], [5.517, 1.541, 16.337], [6.745, 3.775, 16.336], [4.722, -2.44, 18.047], [6.006, -0.215, 18.047], [7.289, 2.008, 18.034], [7.029, -3.755, 18.012], [8.299, -1.556, 18.012], [9.574, 0.651, 18.034], [6.514, -1.991, 19.72], [7.792, 0.223, 19.72], [9.071, 2.436, 19.72], [8.815, -3.319, 19.72], [5.492, 1.551, 19.72], [6.77, 3.765, 19.72], [4.725, -2.434, 21.501], [6.003, -0.22, 21.501], [7.281, 1.994, 21.501], [7.026, -3.762, 21.501], [8.304, -1.548, 21.501], [9.582, 0.665, 21.501]]}, "run_times": ["search of a film's placings with PET-MAD (69 atoms): 36 s on 16 vCPUs (AMD EPYC).", "r²SCAN+rVV10 relaxation of a slab, 5 runs (24 to 69 atoms): 57 to 85 s each on 16 vCPUs (AMD EPYC, Intel Xeon)."]}